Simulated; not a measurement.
{"material": "amorphous SiO₂/largely crystalline HfO₂ with an oxide layer of 50% Dy and 50% La", "family": "dipole layers between amorphous silica and largely crystalline hafnia", "design": {"dopant": "La", "codopant": "Dy", "share": 50}, "added_cations_1e14_per_cm2": {"Dy": 3.63, "La": 3.63}, "method": "Learned potentials made this structure. NEP89 quenched the two films, and PET-MAD relaxed them, and then, with every mass set to 25 u, melted the middle of the stack at 5000 K, held it at 3200 K for 4.5 ps, cooled it to 1400 K in 9 ps and then to 100 K, and relaxed it. r²SCAN in our DFT code at 500 eV (PAW, Γ point, dipole correction) then relaxed it for up to 12 steps, towards 0.12 eV/Å. Atoms tagged 0 stayed where the potentials put them, and those tagged 2 moved as one body. The undoped stacks' and crystalline oxides' values were calculated beforehand in our DFT code, with the same PAW files. A threshold shift is the vacuum step of a blank, which is the same stack with a layer of HfO₂, less this stack's. The learned potential is poor for open 4f shells, so it melted Y in place of Dy, and only the DFT relaxation tells the two apart. There Dy is trivalent, with its 4f electrons held in the core, so their levels are left out of the gap.", "check_against_measurements": "This method missed its check: for six elements, differences between mean shifts were 0.32 V off, where 0.25 was allowed and predicting no change gives 0.44. That supports a large change's direction, and not its size. The other quantities are unchecked. Measured with Dy alone, in other stacks: about −0.25 V from a 1 nm cap, of which an unknown share reached the interface (Van Elshocht et al., Journal of Vacuum Science and Technology B 27, 209, 2009).", "limits": "There is no silicon channel, gate metal or fixed charge, and the layer was put at the interface by hand. The potentials have no explicit long-range electrostatics. PET-MAD's energies favour large dipoles more than r²SCAN's do, so it probably exaggerates differences between layers. The slab's free faces can set its gap. The melt's height is fixed by an assumed volume for each oxide, which the added thickness mostly repeats.", "note": "This is one small glass. Its step scatters from glass to glass by 0.6 to 1.2 V, depending on the layer, so only the mean of many is a prediction. A state's shares are as our DFT code divides it among the atoms, and another division would give other shares.", "caution": "Some of these results are doubtful; see the notes after them.", "zero_of_the_shifts": "The blank only adds HfO₂ to HfO₂, which should shift nothing, yet its vacuum step lies 0.26 ± 0.05 V from that of the stack with no layer, for an unknown cause. So the zero of these shifts is unsure by about that much, and those from the blank were mostly more negative than the measured ones.", "threshold_shift_of_all_cells_V": {"mean": -0.479, "standard_error": 0.073, "cells": 128, "mean_from_the_stack_with_no_layer": -0.215}, "r2SCAN": {"vacuum_step_hafnia_less_silica_eV": -2.493, "slab_gap_eV": 3.9, "highest_filled_state_shares": {"O": 0.95, "Si": 0.03, "Hf": 0.01, "Dy": 0.0, "La": 0.02}, "lowest_empty_state_shares": {"O": 0.4, "Si": 0.0, "Hf": 0.6, "Dy": 0.0, "La": 0.0}, "threshold_shift_V": 0.635, "largest_force_left_eV_per_angstrom": 0.432, "dopants": {"Dy": {"effective_coordination_number": 5.05, "oxygen_bond_angstrom": 2.246, "share_of_its_oxygens_on_Si": 0.31, "share_of_its_oxygens_on_Hf": 0.69}, "La": {"effective_coordination_number": 5.13, "oxygen_bond_angstrom": 2.446, "share_of_its_oxygens_on_Si": 0.76, "share_of_its_oxygens_on_Hf": 0.12}}, "Si_O_Si_bridges": 40, "oxygens_on_one_Si": 16, "O_O_bonds": 0}, "structure_from_the_learned_potentials": {"cell_angstrom": [10.5, 10.5, 30.0], "elements": "O O Si O Si O O O O O Si Si O O O O O O O Si O O Si O O O O O Si O O O O Si O Si O Si O O Si O O O Si O O O Si O Si Si Si Si Si O O O O O O O O O Si Si Si Si O Si O Si Hf O O O Hf Hf O O O O O O Hf Hf O O O O O O O O O O O O O O O Hf Hf O O Hf Hf O O Hf Hf O O O Hf O O Hf Hf Hf O Hf O O O O O Hf O O Hf Hf O Hf O O O O Hf Hf O O Hf Hf O Dy O O La O O O Dy La Dy O La O O Dy O O O La", "tags": "00010011011110000011101100110101000001010110010010111111110011111000000011221221212122212111122122222211211112222122112211212112221121111212111211111111111111111111", "positions_angstrom": [[3.497, 2.172, 6.54], [4.709, 10.22, 8.866], [0.591, 2.062, 8.901], [7.39, 2.557, 9.512], [2.102, 1.363, 6.55], [1.678, 7.81, 5.442], [1.499, 1.775, 12.973], [0.801, 2.006, 10.49], [9.574, 1.588, 8.558], [8.681, 0.699, 10.843], [6.96, 4.013, 10.026], [9.724, 5.056, 11.466], [4.066, 5.085, 12.992], [1.025, 2.388, 5.884], [9.637, 4.157, 6.632], [4.038, 8.484, 6.094], [7.383, 0.137, 8.509], [5.687, 0.768, 6.699], [2.728, 8.064, 13.022], [4.325, 8.271, 12.789], [10.391, 5.963, 10.299], [10.448, 8.305, 9.175], [4.464, 0.993, 9.864], [8.293, 4.487, 10.894], [1.365, 6.654, 7.822], [8.922, 6.267, 8.253], [9.544, 5.986, 12.754], [2.352, 7.927, 10.109], [2.509, 8.99, 6.2], [9.746, 9.497, 12.547], [2.26, 10.498, 5.674], [3.066, 0.663, 10.574], [4.19, 7.248, 8.47], [8.236, 1.189, 9.377], [9.948, 6.637, 5.907], [6.011, 10.142, 7.841], [7.526, 5.428, 6.213], [3.829, 7.169, 10.049], [5.747, 3.474, 6.614], [5.743, 1.584, 13.705], [4.978, 2.168, 7.154], [8.221, 7.531, 10.488], [0.468, 4.065, 11.982], [4.911, 2.234, 8.797], [9.001, 5.64, 6.761], [6.558, 0.751, 16.173], [5.216, 6.1, 6.574], [1.629, 1.094, 8.098], [1.513, 2.808, 11.726], [0.963, 3.523, 8.261], [5.73, 1.93, 15.323], [9.418, 7.067, 9.558], [5.726, 0.466, 12.57], [4.151, 4.519, 11.5], [8.465, 6.99, 15.738], [5.447, 7.665, 13.747], [4.724, 7.879, 11.201], [2.996, 3.352, 11.358], [6.573, 4.87, 8.667], [2.074, 9.091, 7.752], [7.175, 10.162, 12.668], [5.582, 1.063, 11.072], [9.098, 1.413, 13.483], [3.658, 5.621, 10.399], [8.748, 0.279, 12.421], [6.244, 4.941, 7.06], [4.938, 7.596, 7.102], [1.471, 7.997, 8.748], [6.199, 8.6, 7.374], [1.042, 6.544, 6.223], [1.518, 5.007, 5.939], [0.704, 3.779, 6.659], [9.932, 9.342, 20.406], [2.381, 0.122, 18.499], [6.328, 6.577, 22.743], [9.828, 4.054, 22.553], [6.098, 3.706, 20.391], [8.078, 5.462, 23.035], [8.073, 9.341, 24.489], [8.049, 10.108, 20.788], [6.328, 4.053, 22.552], [9.989, 7.245, 15.177], [2.827, 6.577, 22.745], [9.752, 1.564, 16.948], [4.577, 5.463, 23.035], [1.076, 0.214, 23.021], [8.081, 6.902, 24.555], [4.307, 2.846, 20.239], [9.827, 1.334, 22.735], [8.142, 4.819, 20.761], [5.426, 7.228, 17.206], [10.002, 10.034, 18.519], [4.571, 5.398, 20.886], [4.575, 9.342, 24.493], [4.578, 6.902, 24.558], [1.063, 5.245, 20.964], [6.325, 9.305, 22.54], [4.576, 4.088, 24.504], [9.828, 6.58, 22.733], [4.575, 1.646, 24.55], [9.828, 9.308, 22.538], [6.328, 8.052, 24.126], [4.806, 6.536, 18.991], [4.602, 0.009, 20.917], [2.827, 9.303, 22.539], [8.059, 6.092, 19.088], [10.012, 3.793, 20.424], [1.369, 3.005, 19.686], [1.289, 10.439, 15.546], [1.076, 5.462, 23.034], [9.828, 8.05, 24.12], [1.078, 4.088, 24.506], [1.077, 1.646, 24.552], [2.822, 5.544, 18.875], [2.827, 8.051, 24.126], [2.826, 1.329, 22.734], [1.358, 8.252, 20.359], [2.934, 0.544, 16.52], [9.827, 2.796, 24.133], [6.327, 2.795, 24.132], [9.508, 2.087, 19.599], [0.613, 1.408, 18.516], [8.076, 4.088, 24.508], [6.241, 5.025, 18.832], [2.826, 4.053, 22.55], [6.631, 7.382, 19.856], [2.88, 5.525, 15.608], [4.576, 0.213, 23.02], [1.072, 6.901, 24.555], [6.327, 1.33, 22.737], [6.05, 9.114, 16.645], [2.896, 4.13, 20.446], [8.077, 1.646, 24.554], [2.813, 9.709, 20.293], [1.0, 0.203, 20.845], [4.476, 9.932, 12.813], [4.2, 8.3, 19.735], [1.076, 9.341, 24.492], [0.877, 6.647, 19.311], [8.077, 0.216, 23.02], [6.516, 9.813, 18.44], [9.463, 7.467, 19.775], [6.173, 9.294, 20.357], [2.827, 2.795, 24.13], [6.873, 2.256, 19.482], [0.107, 2.007, 14.918], [0.506, 4.147, 15.141], [4.15, 1.86, 15.746], [5.225, 5.454, 15.042], [1.012, 7.309, 17.508], [6.238, 3.424, 15.546], [4.201, 9.581, 16.27], [7.9, 1.126, 18.09], [1.319, 5.928, 13.898], [10.48, 8.942, 16.532], [1.761, 2.299, 17.049], [7.886, 7.683, 12.703], [8.39, 6.291, 17.183], [8.029, 8.601, 16.039], [1.624, 4.508, 16.923], [7.479, 6.327, 14.686], [5.674, 4.081, 11.038], [10.043, 5.038, 18.843], [1.729, 10.039, 11.988]]}, "structure_after_r2SCAN": {"cell_angstrom": [10.5, 10.5, 30.0], "elements": "O O Si O Si O O O O O Si Si O O O O O O O Si O O Si O O O O O Si O O O O Si O Si O Si O O Si O O O Si O O O Si O Si Si Si Si Si O O O O O O O O O Si Si Si Si O Si O Si Hf O O O Hf Hf O O O O O O Hf Hf O O O O O O O O O O O O O O O Hf Hf O O Hf Hf O O Hf Hf O O O Hf O O Hf Hf Hf O Hf O O O O O Hf O O Hf Hf O Hf O O O O Hf Hf O O Hf Hf O Dy O O La O O O Dy La Dy O La O O Dy O O O La", "tags": "00010011011110000011101100110101000001010110010010111111110011111000000011221221212122212111122122222211211112222122112211212112221121111212111211111111111111111111", "positions_angstrom": [[3.497, 2.172, 6.54], [4.709, 10.22, 8.866], [0.591, 2.062, 8.901], [7.418, 2.558, 9.565], [2.102, 1.363, 6.55], [1.678, 7.81, 5.442], [1.528, 1.877, 12.939], [0.81, 2.051, 10.487], [9.574, 1.588, 8.558], [8.693, 0.572, 10.785], [7.003, 4.035, 10.018], [9.784, 5.103, 11.401], [4.181, 5.189, 12.93], [1.025, 2.388, 5.884], [9.637, 4.157, 6.632], [4.038, 8.484, 6.094], [7.383, 0.137, 8.509], [5.687, 0.768, 6.699], [2.712, 8.085, 13.066], [4.293, 8.343, 12.854], [10.445, 5.968, 10.215], [10.448, 8.305, 9.175], [4.427, 0.999, 9.83], [8.342, 4.535, 10.866], [1.365, 6.654, 7.822], [8.922, 6.267, 8.253], [9.648, 6.101, 12.634], [2.368, 7.939, 10.112], [2.509, 8.99, 6.2], [9.632, 9.607, 12.736], [2.26, 10.498, 5.674], [3.047, 0.693, 10.587], [4.19, 7.248, 8.47], [8.236, 1.189, 9.377], [9.948, 6.637, 5.907], [6.011, 10.142, 7.841], [7.526, 5.428, 6.213], [3.852, 7.209, 10.061], [5.747, 3.474, 6.614], [5.555, 1.765, 13.527], [4.978, 2.168, 7.154], [8.227, 7.552, 10.422], [0.525, 4.128, 11.957], [4.911, 2.234, 8.797], [9.001, 5.64, 6.761], [6.298, 0.461, 15.747], [5.216, 6.1, 6.574], [1.629, 1.094, 8.098], [1.568, 2.88, 11.668], [0.963, 3.523, 8.261], [5.526, 1.804, 15.174], [9.439, 7.069, 9.521], [5.645, 0.548, 12.492], [4.213, 4.567, 11.46], [8.295, 6.847, 15.415], [5.389, 7.951, 13.982], [4.734, 7.861, 11.303], [3.061, 3.397, 11.348], [6.573, 4.87, 8.667], [2.074, 9.091, 7.752], [7.081, 10.254, 12.676], [5.582, 1.074, 10.987], [8.925, 1.666, 13.235], [3.7, 5.648, 10.365], [8.64, 0.354, 12.39], [6.244, 4.941, 7.06], [4.938, 7.596, 7.102], [1.471, 7.997, 8.748], [6.199, 8.6, 7.374], [1.042, 6.544, 6.223], [1.518, 5.007, 5.939], [0.704, 3.779, 6.659], [9.528, 9.201, 19.975], [1.98, -0.072, 18.047], [5.933, 6.444, 22.284], [9.433, 3.921, 22.094], [5.713, 3.528, 19.896], [7.683, 5.329, 22.576], [7.679, 9.208, 24.03], [7.655, 10.006, 20.36], [5.933, 3.92, 22.092], [9.829, 7.159, 14.97], [2.433, 6.444, 22.286], [9.505, 1.1, 16.418], [4.182, 5.33, 22.576], [0.681, 0.082, 22.562], [7.686, 6.769, 24.096], [3.885, 2.796, 19.642], [9.432, 1.201, 22.276], [7.765, 4.678, 20.302], [5.176, 7.058, 16.82], [9.548, 9.927, 18.148], [4.173, 5.295, 20.45], [4.18, 9.209, 24.034], [4.183, 6.768, 24.099], [0.663, 5.131, 20.522], [5.93, 9.172, 22.08], [4.181, 3.955, 24.045], [9.433, 6.447, 22.274], [4.181, 1.513, 24.091], [9.433, 9.175, 22.078], [5.934, 7.919, 23.666], [4.438, 6.439, 18.574], [4.196, -0.108, 20.457], [2.433, 9.17, 22.08], [7.654, 5.996, 18.695], [9.646, 3.724, 19.924], [1.036, 2.972, 19.096], [1.15, 10.343, 14.902], [0.682, 5.329, 22.575], [9.433, 7.917, 23.661], [0.683, 3.956, 24.047], [0.682, 1.513, 24.093], [2.411, 5.543, 18.485], [2.433, 7.918, 23.667], [2.432, 1.196, 22.274], [0.943, 8.119, 19.984], [2.65, 0.359, 16.114], [9.433, 2.663, 23.674], [5.932, 2.662, 23.672], [9.154, 2.045, 19.028], [0.266, 1.231, 18.12], [7.681, 3.955, 24.048], [5.848, 4.891, 18.396], [2.431, 3.92, 22.091], [6.213, 7.249, 19.489], [2.927, 5.264, 15.512], [4.181, 0.08, 22.56], [0.678, 6.768, 24.096], [5.932, 1.196, 22.278], [5.722, 8.869, 16.024], [2.503, 4.083, 20.024], [7.682, 1.513, 24.094], [2.421, 9.549, 19.846], [0.611, 0.114, 20.37], [4.403, 10.008, 12.787], [3.81, 8.204, 19.25], [0.681, 9.208, 24.033], [0.484, 6.614, 18.775], [7.682, 0.083, 22.561], [6.234, 9.585, 17.953], [9.043, 7.357, 19.357], [5.789, 9.205, 19.843], [2.432, 2.662, 23.67], [6.508, 2.045, 19.09], [-0.025, 2.074, 14.652], [0.369, 4.19, 15.064], [3.949, 1.74, 15.589], [5.264, 5.237, 14.994], [0.665, 7.662, 17.195], [6.145, 3.176, 15.705], [3.864, 9.376, 15.938], [7.576, 0.9, 17.662], [1.304, 5.977, 13.898], [10.055, 9.154, 15.995], [1.408, 2.034, 16.588], [7.915, 7.769, 12.576], [7.99, 6.115, 16.794], [7.809, 8.456, 15.599], [1.65, 4.16, 16.713], [7.409, 6.148, 14.276], [5.726, 4.097, 11.034], [9.674, 5.0, 18.397], [1.717, 10.121, 12.128]]}, "notes_on_the_results": {"known_limit": "Where our DFT code holds a lanthanide's 4f shell in the core, it uses pslibrary's PAW files with an added f projector. That projector was set by agreement with VASP, so a repeat in VASP isn't wholly independent. "}, "run_times": ["melt and quench of 2 cells with the learned potential PET-MAD, 64 runs (164 atoms): 2,774 to 5,912 s each on 4 vCPUs (AMD EPYC, Intel Xeon).", "r²SCAN relaxation in our DFT code, 128 runs (164 atoms): 111 to 2,070 s each on 16 vCPUs (AMD EPYC, Intel Xeon).", "HSE06 single point in our DFT code, 4 runs (164 atoms): 469 to 1,177 s each on 16 vCPUs (AMD EPYC, Intel Xeon)."]}